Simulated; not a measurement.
{"formula": "TlPuO", "space_group": "P4/nmm", "property": "Bader charges", "method": {"name": "r²SCAN, with Bader's analysis of the density", "program": "our DFT code", "known_error": "In our tests on over 100 crystals, our DFT code's and VASP's mean charges of an element differed by 0.01 e in the median, and by about 0.3 e at most, in perchlorates, where our DFT code's match a calculation with all the electrons."}, "notes": ["A Bader charge is not an oxidation state: in a salt it's usually smaller, and in an alloy it also counts how the atoms share the space.", "Our own script averages the atoms' charges, and gives any maximum of the density on a bond between two like atoms of a non-metal or metalloid to those atoms.", "Electrons between the atoms, as in an electride, count as an atom's unless the density has a maximum there.", "The values leave out spin–orbit coupling.", "The remaining notes are on the crystal's structure and ground state.", "A partly filled 5f shell has several states in r²SCAN, and a calculation can end in one that is up to 0.1 eV per atom above the lowest, with another gap and another ranking of the magnetic orders. In our tests, r²SCAN's volumes for metals with moments on plutonium ran from 6% too small to 10% too large.", "The ground state's moments on plutonium are the spins alone, without the orbital moments that spin–orbit coupling brings. The real moments on plutonium, and their order, may be quite different, and in many such metals they vanish.", "DFT can miss strong correlation in the 5f bands of plutonium, so the real states at the Fermi level may be quite different.", "Without a U, r²SCAN can turn an insulating oxide or halide with moments into a metal.", "r²SCAN can give a metal moments that are too large, or that the real one lacks, and can choose the wrong order."], "caution": "The crystal's structure or ground state is in some doubt; see the notes after the results.", "values": {"mean_charges_e": {"Tl": -0.49, "Pu": 1.82, "O": -1.33}, "mean_basin_volumes_Å3": {"Tl": 32.7, "Pu": 20.8, "O": 12.4}}, "structure": {"origin_choice": 2, "cell": {"a": 3.957, "c": 8.418}, "sites": [["Tl", "2c", 0.25, 0.25, 0.4008], ["Pu", "2c", 0.25, 0.25, 0.8572], ["O", "2a", 0.75, 0.25, 0]], "relaxed_in": "r²SCAN", "starting_structure": "a guess, made by putting other elements into another crystal's structure, and relaxing or resizing it with learned potentials"}, "ground_state": {"method": "r²SCAN", "program": "our DFT code", "energy_above_hull_meV_per_atom": 1, "magnetic_order": "ferromagnetic", "kind_of_order_is_decided_in_this_method": false}, "notes_on_the_results": {"notes": ["The remaining notes are on the crystal's structure and ground state.", "The magnetic order is undecided, since an order that lay near or below parallel spins in rougher runs has no final run on this structure."]}, "run_times": {"this_property": ["Our DFT code, r²SCAN single point with Bader charges (12 atoms, 324 k-points, spin-polarised): 7.4 min on 16 vCPUs (Intel Xeon)."]}}